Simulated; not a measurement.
{"formula": "Nb2TeSe3", "space_group": "P3m1", "property": "plasma frequency and Fermi velocity", "method": {"name": "r²SCAN+rVV10", "program": "The DFT code and BoltzTraP2 26.3.1", "known_error": "In our tests on 28 metals, its plasma frequencies missed the measured ones by 13% in the median and were mostly too high, most of all in the magnets Fe and FeSn, at 1.7 and 2.6 times the measured."}, "notes": ["BoltzTraP2 interpolated the bands from 435 irreducible k-points. The sums over the Fermi surface are at 300 K, without spin–orbit coupling. The plasma frequency is Drude's, unscreened. All electrons are taken to have one mean free path λ, which isn't calculated. Correlations that make electrons heavier are left out.", "These are the figures of the magnetic order that is given, and can change much with that order.", "The remaining notes are on the crystal's structure and ground state.", "r²SCAN+rVV10 can give a metal moments that are too large, or that the real one lacks, and can choose the wrong order."], "caution": "The crystal's structure or ground state is in some doubt; see the notes after the results.", "values": {"plasma_frequency_eV": 1.39, "rms_fermi_velocity_1e5_m_per_s": 2.18, "resistivity_times_mean_free_path_1e-16_ohm_m2": 63.6, "lowest_plasma_frequency_eV": 0.96, "highest_plasma_frequency_eV": 1.57, "resistivity_times_mean_free_path_along_best_axis_1e-16_ohm_m2": 51.9, "resistivity_times_mean_free_path_along_worst_axis_1e-16_ohm_m2": 116, "spin_polarisation_of_current_percent": 17}, "structure": {"cell": {"a": 3.53, "c": 13.151}, "sites": [["Nb", "1a", 0, 0, 0], ["Nb", "1a", 0, 0, 0.4751], ["Te", "1b", "1/3", "2/3", 0.6217], ["Se", "1b", "1/3", "2/3", 0.3538], ["Se", "1c", "2/3", "1/3", 0.1253], ["Se", "1c", "2/3", "1/3", 0.8745]], "relaxed_in": "r²SCAN+rVV10", "starting_structure": "a calculated one from the Open Quantum Materials Database"}, "ground_state": {"method": "r²SCAN+rVV10", "program": "dft", "energy_above_hull_meV_per_atom": 21, "magnetic_order": "ferromagnetic", "kind_of_order_is_decided_in_this_method": false}, "notes_on_the_results": {"notes": ["The plasma frequency is 1.57 eV in the ab plane and 0.96 along c, with a root mean square of 1.39.", "The resistivity times λ is 51.9 × 10⁻¹⁶ Ω m² in the ab plane and 116 along c, with a harmonic mean of 63.6.", "The mean plasma frequency is 1.07 eV for the majority spin and 0.90 eV for the minority spin, which add in squares. In these sums the two spins have 0.07 and 0.30 states per eV and atom, with root-mean-square velocities of 3.79 and 1.56 × 10⁵ m/s. With one relaxation time, the current's spin polarisation is 17%, in favour of the majority spin.", "The remaining notes are on the crystal's structure and ground state.", "The magnetic order is undecided, since the lowest states are too close to rank with confidence."]}, "run_times": {"this_property": ["r²SCAN+rVV10 single point with band energies, 5 runs (6 atoms, 784 k-points, spin-polarised): from 20 s (bands at 77 k-points) to 31 s (bands at 320 k-points) on 16 vCPUs (AMD EPYC), summing to 2.1 min.", "BoltzTraP2, band interpolation and Boltzmann transport, 3 runs (6 atoms, 7 bands): from 4 s (77 irreducible k-points) to 6 s (435 irreducible k-points) on 4 vCPUs (AMD EPYC), summing to 14 s.", "Together these used 35 vCPU-minutes."]}}